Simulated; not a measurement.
{"formula": "Co3(C2O4)(SeO3)2", "space_group": "C2/m", "property": "refractive index and optical absorption", "method": {"name": "r²SCAN+U by independent particles, moved to HSE06's gap, without excitons, local fields, phonons or spin–orbit coupling", "program": "dft", "known_error": "We have no test on magnets, and in our tests on 54 other crystals with direct gaps over 1.2 eV, it missed the refractive index measured below the gap by 3% on average."}, "notes": ["In a magnet one shift for all transitions is crude, and those within an ion's own shell, which colour many such crystals, are missing.", "The onsets share the error of HSE06's gap. In our tests on 44 magnetic insulators of 3d metals, HSE06 missed the measured gap, mostly an edge of absorption, by 0.7 eV on average, and was usually too wide.", "The remaining notes are on the crystal's structure and ground state.", "In our tests on oxides, the gap in r²SCAN with a U missed measured ones by 0.5 eV on average, and was about as often too wide as too narrow.", "r²SCAN+U can choose the wrong magnetic order, or give one to a crystal that really has none."], "structure": {"cell": {"a": 9.212, "b": 6.531, "c": 7.819, "beta": 117.24}, "sites": [["Co", "2a", 0, 0, 0], ["Co", "4i", 0.3084, 0, 0.8185], ["C", "4i", 0.043, 0, 0.4345], ["Se", "4i", 0.3414, 0, 0.2575], ["O", "4i", 0.0508, 0, 0.7444], ["O", "4i", 0.1953, 0, 0.516], ["O", "4i", 0.4417, 0, 0.1219], ["O", "8j", 0.197, 0.1882, 0.1528]], "relaxed_in": "r²SCAN+U (U = 2.3 eV on Co)", "starting_structure": "a calculated one from the Materials Project"}, "values": {"refractive_index_at_long_wavelengths": 1.86, "electronic_permittivity": 3.45, "refractive_index_at_589_nm": 1.9, "refractive_index_at_589_nm_by_polarisation": {"along b": 1.83, "at 3° from c": 1.84, "nearly perpendicular to the bc plane": 2.01}, "birefringence_at_long_wavelengths": 0.159, "birefringence_at_589_nm": 0.173, "abbe_number": 30, "onset_of_direct_absorption_at_1_per_μm_eV": 3.95, "onset_above_band_gap_eV": 0.31, "onset_of_direct_absorption_at_10_per_μm_eV": 5.33, "direct_absorption_at_589_nm_per_μm": 0, "efficiency_of_an_ideal_solar_cell_0.5_μm_thick_by_direct_absorption_percent": 0.2}, "ground_state": {"method": "r²SCAN+U", "program": "dft", "energy_above_hull_meV_per_atom": 101, "magnetic_order": "antiferromagnetic"}, "notes_on_the_results": {"notes": ["Every transition is moved up by 0.98 eV, which makes the least direct gap 3.70 eV, as in HSE06. The band gap in HSE06 is 3.64 eV, and without phonons nothing is absorbed between the two.", "The transition across r²SCAN+U's least direct gap is weak: its Kane energy 2|p|²/m is 0.03 eV, as a mean over polarisations. The first transition at that point whose mean Kane energy is 1 eV or more lies 3.00 eV higher.", "Some polarisation reaches 1 per μm at 3.73 eV, and at 4.21 eV all of them do, a spread of 0.48 eV. The first polarisation lies at 36° from a and the last at 30° from c, 62° apart.", "Up to 11 eV, the mean ε₂, smoothed, has peaks of 3.2 at 7.1 eV, 3.2 at 8.2 eV, 3.5 at 9.2 eV and 3.1 at 10.2 eV."]}, "run_times": {"this_property": ["HSE06 single point with band energies (34 atoms, 20 k-points, bands at 3 k-points, spin-polarised): 19 min on 16 vCPUs (AMD EPYC).", "r²SCAN+U single point with independent-particle optics, 2 runs (34 atoms, 96 k-points, spin-polarised): 7.2 min (1 k-point for the optics, 81 empty bands) and 85 min (124 empty bands) on 16 vCPUs.", "Together these used 30 vCPU-hours."]}}